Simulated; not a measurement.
{"material": "Sc3RuC4", "space_group": "Immm (71)", "method": "Plane-wave PAW DFT in our DFT code, on a perfect, fully ordered crystal, which may really be disordered, or stable only at another pressure or temperature. The main method, r²SCAN, relaxed it at 0 K within its space group, and searched its primitive cell for a lower electronic or magnetic state. Its Fermi surface is in r²SCAN, PBEsol, LAK (the meta-GGA of Lebeda, Aschebrock and Kümmel), HSE06 and r²SCAN with spin–orbit coupling, all from that structure and any moments, with no further search. Spin–orbit coupling is left out unless it's named. The interpolated bands were cut into sheets at a row of energies, for a thermal mean at 295 K, and Chambers's formula was summed over the electrons' semiclassical orbits on them, without magnetic breakdown. Except in any section on phonons, the scattering isn't calculated. Every state is assumed to have either the same mean free path λ or the same relaxation time, whose size then cancels from the weak-field Hall coefficient.", "definitions": "The Hall tensor R is that of E = (R B) × J, and is negative for electrons. Its mean is a third of its trace. The Hall density is 1/|eR|, from that mean, and counts the carriers only for a single round pocket. ρλ is the resistivity times an equal path, and its mean is that of the mean conductivity. The Hall mobility is the size of the mean R over the mean resistivity, so in an anisotropic metal it mixes directions. It's left out where the anisotropy is extreme, or puts it above the mobility for every choice of axes. The ballistic conductance is per area of the named plane. x lies along a, y in the plane of a and b, and z at right angles to both.", "tests": "Our tests, as shares of a Hall tensor's largest component (or of 0.5e-10 m³/C, if that is more), for assumed scattering: in the main method, finer meshes and sheets moved about 4,000 metals' tensors at 0 K by a median 0.3%, about one in 100 by over 10%, and the worst by 56%. Our own sum over the triangles stands in for the orbits where the usual sheets failed, where ρλ differs over tenfold between directions, or where the tensors at 0 and 295 K lie very far apart. In PBEsol, VASP with BoltzTraP2 repeated 131 cells of up to 8 atoms within a median 2.5% for equal paths and 5% for equal times, though a tenth were over about 20% off, and the worst 73%. The finer settings moved the mean transverse magnetoresistance at 100 T nm by a median 0.3% of itself and up to 20%, where it's over 0.001%. HSE06's k-mesh is twice as coarse as the others', and neither it nor the phonons' meshes were tested.", "lab_check": "Our Hall coefficients missed their lab check, which was fixed beforehand for equal paths. In 15 nonmagnetic compounds at room temperature, two of them silicides and none an aluminide, the main method's differed from the measured ones by a median 59%, with one sign wrong, and 5 of 14 elements' signs were wrong too. For equal times the compounds' differed by 57%, with no sign wrong. With the phonons' own scattering they differed by 39%, with no sign wrong, in the 14 that gave a value. Most of the measurements are of films or were read off figures, and three doubtful ones were left out. Other studies of three of our worst misses, which we looked for only afterwards, differ from those used by up to tenfold and lie nearer to ours, so these figures may overstate our errors up to twofold.", "series": ["Crystals in Immm with 4 C, 1+2 Sc and 1 X in the primitive cell: Hall coefficients"], "doubts": ["Some of these results are doubtful; see the notes after them."], "with_the_phonons'_scattering": {"method": "The linearised Boltzmann equation was solved at 295 K, at each functional's own 0 K lattice and without spin–orbit coupling, with harmonic phonons and their couplings from density-functional perturbation theory. It leaves out thermal expansion, anharmonicity, defects and all other scattering. The mean free path is ρλ over the resistivity, averaged over three axes.", "no_result": {"r²SCAN": "Its harmonic phonons have imaginary modes, of up to 20i meV, beside which the scattering has no converged value."}}, "Hall_coefficient_at_295_K_for_assumed_scattering_1e-10_m3_C": {"r²SCAN": {"equal_mean_free_paths": {"field along a": -1.77, "field along b": -1.68, "field along c": -0.121, "mean": -1.19}, "equal_relaxation_times": {"field along a": 2.2, "field along b": 6.16, "field along c": 1.23, "mean": 3.2}}, "PBEsol": {"equal_mean_free_paths": {"field along a": -0.506, "field along b": -5.7, "field along c": -0.791, "mean": -2.33}, "equal_relaxation_times": {"field along a": 4.06, "field along b": 2.89, "field along c": 1.02, "mean": 2.65}}, "LAK": {"equal_mean_free_paths": {"field along a": -1.86, "field along b": 0.983, "field along c": -0.225, "mean": -0.367}, "equal_relaxation_times": {"field along a": 2.05, "field along b": 7.97, "field along c": 1.07, "mean": 3.7}}, "HSE06": {"equal_mean_free_paths": {"field along a": -4.94, "field along b": 2.17, "field along c": 0.154, "mean": -0.869}, "equal_relaxation_times": {"field along a": 4.17, "field along b": 9.67, "field along c": 0.549, "mean": 4.8}}, "r²SCAN with spin–orbit coupling": {"equal_mean_free_paths": {"field along a": -0.356, "field along b": 5.63, "field along c": 1.79, "mean": 2.36}, "equal_relaxation_times": {"field along a": 3.39, "field along b": 9.09, "field along c": 2.85, "mean": 5.11}}}, "its_mean_for_equal_paths": {"sign": "The methods disagree on its sign.", "range_across_methods_1e-10_m3_C": 4.69, "as_percent_of_their_mean_size": 330.0, "equal_times_give_the_opposite_sign_in": ["r²SCAN", "PBEsol", "LAK", "HSE06"]}, "from_that_mean": {"r²SCAN with spin–orbit coupling": {"sign": "as of holes", "Hall_density_1e22_per_cm3": 2.65, "Hall_density_per_atom": 0.305, "Hall_mobility_for_each_nm_of_path_cm2_V_s": 0.945}}, "by_band_in_r²SCAN_for_equal_paths": {"about": "The bands near the Fermi level, upwards in energy, but for those with next to no part. Two that a screw axis sticks together on a face of the zone count as one.", "bands": [{"percent_of_the_conductivity": 8.5, "part_of_the_mean_Hall_coefficient_1e-10_m3_C": 2.26}, {"percent_of_the_conductivity": 82.6, "part_of_the_mean_Hall_coefficient_1e-10_m3_C": 1.48}, {"percent_of_the_conductivity": 8.8, "part_of_the_mean_Hall_coefficient_1e-10_m3_C": -4.93}]}, "magnetoresistance": {"about": "The rise of the resistivity in a field, in % and to no finer than 0.001, for equal paths. It depends only on the field times the path. A mean is over fields and currents along x, y and z. These values have no lab check.", "transverse_mean": {"r²SCAN": {"100 T nm": 1.9, "1000 T nm": 43.0}, "PBEsol": {"100 T nm": 2.1, "1000 T nm": 50.0}, "LAK": {"100 T nm": 1.7, "1000 T nm": 40.0}, "HSE06": {"100 T nm": 1.8, "1000 T nm": 41.0}, "r²SCAN with spin–orbit coupling": {"100 T nm": 1.1, "1000 T nm": 37.0}}, "longitudinal_mean": {"r²SCAN": {"100 T nm": 0.82, "1000 T nm": 11.0}, "PBEsol": {"100 T nm": 0.88, "1000 T nm": 12.0}, "LAK": {"100 T nm": 0.72, "1000 T nm": 9.8}, "HSE06": {"100 T nm": 0.72, "1000 T nm": 9.3}, "r²SCAN with spin–orbit coupling": {"100 T nm": 0.36, "1000 T nm": 7.0}}, "in_r²SCAN_at_100_T_nm": {"field along x": {"current along x": 0.7, "current along y": 1.1, "current along z": 1.9}, "field along y": {"current along x": 1.3, "current along y": 0.47, "current along z": 1.5}, "field along z": {"current along x": 2.8, "current along y": 2.8, "current along z": 1.3}}}, "Fermi_surface": {"r²SCAN": {"rho_lambda_1e-16_ohm_m2": {"along a": 20.2, "along b": 13.8, "along c": 67.2, "mean": 21.9}, "mean_speed_1e5_m_s": 3.89, "ballistic_conductance_1e15_S_m2": {"(001)": 0.155, "(100)": 0.376, "(010)": 0.461, "(110)": 0.374, "(101)": 0.367, "(011)": 0.44, "(111)": 0.368}}, "PBEsol": {"rho_lambda_1e-16_ohm_m2": {"along a": 19.1, "along b": 14.1, "along c": 55.6, "mean": 21.3}, "mean_speed_1e5_m_s": 3.63, "ballistic_conductance_1e15_S_m2": {"(001)": 0.177, "(100)": 0.393, "(010)": 0.46, "(110)": 0.384, "(101)": 0.383, "(011)": 0.44, "(111)": 0.379}}, "LAK": {"rho_lambda_1e-16_ohm_m2": {"along a": 20.0, "along b": 13.7, "along c": 74.2, "mean": 22.0}, "mean_speed_1e5_m_s": 3.91, "ballistic_conductance_1e15_S_m2": {"(001)": 0.145, "(100)": 0.377, "(010)": 0.463, "(110)": 0.375, "(101)": 0.368, "(011)": 0.441, "(111)": 0.369}}, "HSE06": {"rho_lambda_1e-16_ohm_m2": {"along a": 18.3, "along b": 18.3, "along c": 110.0, "mean": 25.3}, "mean_speed_1e5_m_s": 4.54, "ballistic_conductance_1e15_S_m2": {"(001)": 0.111, "(100)": 0.379, "(010)": 0.373, "(110)": 0.342, "(101)": 0.368, "(011)": 0.354, "(111)": 0.336}}, "r²SCAN with spin–orbit coupling": {"rho_lambda_1e-16_ohm_m2": {"along a": 23.7, "along b": 15.6, "along c": 72.1, "mean": 24.9}, "mean_speed_1e5_m_s": 3.96, "ballistic_conductance_1e15_S_m2": {"(001)": 0.14, "(100)": 0.326, "(010)": 0.41, "(110)": 0.324, "(101)": 0.318, "(011)": 0.392, "(111)": 0.319}}}, "at_0_K": {"Hall_coefficient_1e-10_m3_C": {"r²SCAN": {"equal_mean_free_paths": {"field along a": -1.6, "field along b": -2.41, "field along c": 1.94, "mean": -0.689}, "equal_relaxation_times": {"field along a": 2.35, "field along b": 6.65, "field along c": 1.7, "mean": 3.57}}}, "largest_change_of_a_component_with_finer_meshes_and_sheets_in_r²SCAN": {"equal_mean_free_paths": {"1e-10_m3_C": 0.019, "percent_of_the_largest_component": 0.8}, "equal_relaxation_times": {"1e-10_m3_C": 0.02, "percent_of_the_largest_component": 0.3}}}, "second_code": {"method": "VASP 6.6.1's PBEsol bands on the same structure, interpolated by BoltzTraP2 and summed at 295 K by our own code. That interpolation converges slowly where bands cross, so its values on a coarser mesh are given too.", "Hall_coefficient_1e-10_m3_C_from_9184_distinct_k_points": {"equal_mean_free_paths": {"field along a": -0.1, "field along b": -4.72, "field along c": -0.77, "mean": -1.86}, "equal_relaxation_times": {"field along a": 4.41, "field along b": 3.1, "field along c": 1.19, "mean": 2.9}}, "Hall_coefficient_1e-10_m3_C_from_3906_distinct_k_points": {"equal_mean_free_paths": {"field along a": -0.026, "field along b": -4.36, "field along c": -0.878, "mean": -1.76}, "equal_relaxation_times": {"field along a": 4.61, "field along b": 3.24, "field along c": 1.21, "mean": 3.02}}, "largest_difference_from_dft's_PBEsol_as_percent_of_its_largest_component": {"equal_mean_free_paths": 17.0, "equal_relaxation_times": 8.6}}, "copper_calculated_likewise": {"Hall_coefficient_at_295_K_1e-10_m3_C": {"with_the_phonons'_scattering": {"r²SCAN": -0.399, "PBEsol": -0.389, "RPBE": -0.477}, "equal_mean_free_paths": {"r²SCAN": -0.357, "PBEsol": -0.358, "LAK": -0.35, "HSE06": -0.375}, "equal_relaxation_times": {"r²SCAN": -0.452, "PBEsol": -0.453, "LAK": -0.444, "HSE06": -0.472}}, "transverse_magnetoresistance_at_100_T_nm_percent": {"r²SCAN": 0.027, "PBEsol": 0.027, "LAK": 0.027, "HSE06": 0.028}}, "structure_in_r²SCAN": {"conventional_cell": {"lengths_A": [3.3139, 4.4919, 12.3648], "angles_deg": [90.0, 90.0, 90.0]}, "primitive_vectors_A": [[-1.657, 2.246, 6.1824], [1.657, -2.246, 6.1824], [1.657, 2.246, -6.1824]], "fractional_sites": [["Sc", 0.0, 0.0, 0.0], ["Sc", 0.3105, 0.8105, 0.5], ["Sc", 0.6895, 0.1895, 0.5], ["Ru", 0.5, 0.5, 0.0], ["C", 0.7121, 0.3706, 0.3415], ["C", 0.0291, 0.3706, 0.6585], ["C", 0.9709, 0.6294, 0.3415], ["C", 0.2879, 0.6294, 0.6585]]}, "notes_on_the_results": {"doubts": ["Its lattice has imaginary harmonic phonons at 295 K in r²SCAN, of up to 20i meV. Whether the real crystal keeps this structure wasn't calculated. In r²SCAN the program warned that its phonons hadn't converged with their meshes.", "The mean Hall coefficient's sign depends on the scattering: r²SCAN's for equal paths is the opposite of that for equal times, and so may be wrong.", "In r²SCAN its bands' parts of the mean Hall coefficient for equal paths nearly cancel, so unequal scattering could change even its sign.", "In r²SCAN its ρλ differs 4.9-fold between directions, so a polycrystal's Hall coefficient can lie far from this mean."]}, "run_times": ["r²SCAN relaxation of the crystal, with a search for lower electronic states, in our DFT code (8 atoms): 538 s on 32 vCPUs (AMD EPYC).", "r²SCAN Fermi sheets at 295 K, with their orbits in a magnetic field, in our DFT code (8 atoms): 285 s on 16 vCPUs (AMD EPYC 9755).", "r²SCAN Fermi sheets at 0 K, with their orbits in a magnetic field, in our DFT code, 2 runs (8 atoms): 51 to 196 s each on 16 vCPUs (AMD EPYC 9755, Intel Xeon).", "PBEsol Fermi sheets at 295 K, with their orbits in a magnetic field, in our DFT code (8 atoms): 140 s on 16 vCPUs (Intel Xeon).", "LAK Fermi sheets at 295 K, with their orbits in a magnetic field, in our DFT code (8 atoms): 317 s on 16 vCPUs (Intel Xeon).", "HSE06 Fermi sheets at 295 K, with their orbits in a magnetic field, in our DFT code (8 atoms): 497 s on 16 vCPUs (Intel Xeon).", "r²SCAN with spin–orbit coupling Fermi sheets at 295 K, with their orbits in a magnetic field, in our DFT code (8 atoms): 286 s on 16 vCPUs (AMD EPYC 9755).", "r²SCAN phonons and their Hall coefficient, in our DFT code (8 atoms): 7,568 s on 32 vCPUs (AMD EPYC 9755)."]}